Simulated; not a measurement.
{"formula": "CaSc3Al8", "space_group": "P3m1", "property": "electric field gradients and quadrupole couplings", "method": {"name": "r²SCAN", "program": "dft", "known_error": "In our tests on 74 crystals, 83 quadrupole couplings of various elements lay typically 10% from the measured ones, and within 25% four times in five, though small ones can be far off."}, "notes": ["The gradients are for atoms at rest. Vzz is the tensor's principal value of largest size. A coupling is the size of eQVzz/h, for the isotope's tabulated quadrupole moment Q (Stone, IAEA, INDC(NDS)-0833, 2021). A site's number counts its element's sites in the structure's order."], "caution": "Some of these results are doubtful; see the notes after them.", "structure": {"cell": {"a": 5.391, "c": 8.92}, "sites": [["Ca", "1a", 0, 0, 0], ["Sc", "1a", 0, 0, 0.369], ["Sc", "1b", "1/3", "2/3", 0.5006], ["Sc", "1b", "1/3", "2/3", 0.8615], ["Al", "1c", "2/3", "1/3", 0.4347], ["Al", "1c", "2/3", "1/3", 0.9333], ["Al", "3d", 0.4962, 0.5038, 0.191], ["Al", "3d", 0.8366, 0.1634, 0.6779]], "relaxed_in": "r²SCAN", "starting_structure": "a calculated one from the Alexandria database"}, "values": {"sites": {"Ca": {"Vzz_1e21_V_per_m2": -0.42, "asymmetry": 0.0, "isotope": "43Ca", "quadrupole_coupling_size_MHz": 0.416, "highest_NQR_line_MHz": 0.089}, "Sc1": {"Vzz_1e21_V_per_m2": 0.52, "asymmetry": 0.0, "isotope": "45Sc", "quadrupole_coupling_size_MHz": 2.79, "highest_NQR_line_MHz": 0.598}, "Sc2": {"Vzz_1e21_V_per_m2": -0.26, "asymmetry": 0.0, "isotope": "45Sc", "quadrupole_coupling_size_MHz": 1.38, "highest_NQR_line_MHz": 0.296}, "Sc3": {"Vzz_1e21_V_per_m2": -0.93, "asymmetry": 0.0, "isotope": "45Sc", "quadrupole_coupling_size_MHz": 4.92, "highest_NQR_line_MHz": 1.05}, "Al1": {"Vzz_1e21_V_per_m2": 0.98, "asymmetry": 0.0, "Vzz_axis": "along c", "isotope": "27Al", "quadrupole_coupling_size_MHz": 3.48, "highest_NQR_line_MHz": 1.05}, "Al2": {"Vzz_1e21_V_per_m2": 1.64, "asymmetry": 0.0, "Vzz_axis": "along c", "isotope": "27Al", "quadrupole_coupling_size_MHz": 5.81, "highest_NQR_line_MHz": 1.74}, "Al3": {"Vzz_1e21_V_per_m2": -0.67, "asymmetry": 0.5, "Vzz_axis": "at right angles to c", "isotope": "27Al", "quadrupole_coupling_size_MHz": 2.39, "highest_NQR_line_MHz": 0.686}, "Al4": {"Vzz_1e21_V_per_m2": -0.41, "asymmetry": 0.89, "Vzz_axis": "at right angles to c", "isotope": "27Al", "quadrupole_coupling_size_MHz": 1.47, "highest_NQR_line_MHz": 0.395}}}, "ground_state": {"method": "r²SCAN", "program": "dft", "energy_above_hull_meV_per_atom": 37, "magnetic_order": "none"}, "notes_on_the_results": {"notes": ["By Löwdin's projections, Al1's p orbital along the axis of Vzz holds 0.67 electrons, and the two across it 0.87 each on average; Al2's p orbital along the axis of Vzz holds 0.63 electrons, and the two across it 0.86 each on average; Al3's p orbital along the axis of Vzz holds 0.87 electrons, and the two across it 0.77 each on average. These counts move charge from anions to cations, so they compare only between sites with like neighbours, and to about 0.03 electron. In our tests such counts followed large changes of a gradient, but not always those of about 10%.", "At Ca, Sc1, Sc2 and Sc3, a coarser mesh of k-points may change the gradient by up to a quarter, or by 0.04 × 10²¹ V/m² where it is small.", "Where the asymmetry is near 1, Vzz's sign and axis say little.", "The remaining notes are on the crystal's structure and ground state.", "Another structure of this formula, one from Alexandria in space group R3m, lies 9 meV per atom below the crystal."]}, "run_times": {"this_property": ["r²SCAN single point with electric field gradients (12 atoms, 972 k-points): 11 s on 16 vCPUs (AMD EPYC).", "r²SCAN single point with electric field gradients (12 atoms, 450 k-points): 21 s on 4 vCPUs (AMD EPYC).", "r²SCAN single point (12 atoms, 450 k-points): 27 s on 4 vCPUs (AMD EPYC).", "Together these used 6.1 vCPU-minutes."]}}